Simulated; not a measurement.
{"formula": "Y3AuIn3", "space_group": "C2/m", "property": "electric field gradients and quadrupole couplings", "method": {"name": "r²SCAN", "program": "dft", "known_error": "These runs use's own PAW data, which differ from the ground state's."}, "notes": ["The gradients are for atoms at rest. Vzz is the tensor's principal value of largest size. A coupling is the size of eQVzz/h, for the isotope's tabulated quadrupole moment Q (Stone, IAEA, INDC(NDS)-0833, 2021). A site's number counts its element's sites in the structure's order.", "Spin–orbit coupling is left out, which can move the gradients at and beside Au and In. In our tests it moved some heavy elements' by next to nothing, and Bi's in Bi₂Se₃ by over half."], "structure": {"cell": {"a": 11.149, "b": 4.585, "c": 15.104, "beta": 108.99}, "sites": [["Y", "4i", 0.029, 0, 0.3798], ["Y", "4i", 0.1015, 0, 0.9233], ["Y", "4i", 0.2327, 0, 0.2328], ["Au", "4i", 0.2554, 0, 0.6213], ["In", "4i", 0.3597, 0, 0.4637], ["In", "4i", 0.3823, 0, 0.9239], ["In", "4i", 0.4842, 0, 0.7702]], "relaxed_in": "r²SCAN", "starting_structure": "a guess, made by putting other elements into a known structure and scaling its cell"}, "values": {"sites": {"Y1": {"Vzz_1e21_V_per_m2": 2.55, "asymmetry": 0.65}, "Y2": {"Vzz_1e21_V_per_m2": 1.84, "asymmetry": 0.61}, "Y3": {"Vzz_1e21_V_per_m2": -1.69, "asymmetry": 0.3}, "Au": {"Vzz_1e21_V_per_m2": 15.5, "asymmetry": 0.35, "Vzz_axis": "towards a neighbouring In", "isotope": "197Au", "quadrupole_coupling_size_MHz": 205, "highest_NQR_line_MHz": 104}, "In1": {"Vzz_1e21_V_per_m2": 10.7, "asymmetry": 0.22, "isotope": "115In", "quadrupole_coupling_size_MHz": 201, "highest_NQR_line_MHz": 33.3}, "In2": {"Vzz_1e21_V_per_m2": 7.34, "asymmetry": 0.7, "isotope": "115In", "quadrupole_coupling_size_MHz": 137, "highest_NQR_line_MHz": 21.9}, "In3": {"Vzz_1e21_V_per_m2": 7.87, "asymmetry": 0.78, "isotope": "115In", "quadrupole_coupling_size_MHz": 147, "highest_NQR_line_MHz": 23.2}}}, "ground_state": {"method": "r²SCAN", "program": "dft", "energy_above_hull_meV_per_atom": 43, "magnetic_order": "none"}, "notes_on_the_results": {"notes": ["By Löwdin's projections in the DFT code, Au's d orbitals hold 9.56 electrons, and dxy + dx²−y² − (dxz + dyz)/2 − dz² is −0.02, with z along the axis of Vzz. These counts move charge from anions to cations, so they compare only between sites with like neighbours, and to about 0.03 electron. A positive imbalance makes Vzz more positive, but uneven p orbitals, which aren't counted, often outweigh it.", "The gradient at Au is less sure than the known error says. Those of linear gold(I) were 11 to 38% too small, and those of square-planar gold(III) up to 1.9 mm/s off, most of all where the measured one is near zero.", "At Y1, Y2, Y3, In1, In2 and In3, a coarser mesh of k-points may change the gradient by up to a quarter, or by 0.04 × 10²¹ V/m² where it is small."]}, "run_times": {"this_property": ["r²SCAN single point with electric field gradients (14 atoms, 540 k-points): 26 s on 16 vCPUs (Intel Xeon).", "r²SCAN single point with electric field gradients on a coarser k-mesh as a check (14 atoms, 288 k-points): 79 s on 4 vCPUs (Intel Xeon).", "r²SCAN single point (14 atoms, 288 k-points): 41 s on 16 vCPUs (Intel Xeon).", "Together these used 23 vCPU-minutes."]}}